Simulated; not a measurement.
{"material": "amorphous Hf₇₃Si₂₁Zr₆ oxynitride with 24% N", "family": "amorphous high-κ oxides", "design": {"base": "Hf", "second": "Si", "second_percent": 21, "third": "Zr", "third_percent": 6, "fourth": null, "fourth_percent": 0, "nitrogen": 24}, "nominal_atomic_percent": {"Hf": 26.21, "N": 15.38, "O": 48.72, "Si": 7.54, "Zr": 2.15}, "method": "One cell of this glass, which learned potentials quenched from the melt and DFT then relaxed. One cell's values scatter about the glass's. Springs kept the hot anions from pairing. So fast a quench leaves more disorder than a real glass has, and the composition may really crystallise or unmix. VASP then calculated the cells in r²SCAN+rVV10 at one k-point, without spin. A cell counts as relaxed if no force is over 0.15 eV/Å. A learned potential proposes how the ions follow a strain or a field, and directions in which it slides are pinned. That can leave one cell's modulus a fifth too high. The moduli are Voigt's averages, an upper bound. Neighbours are counted within 1.32 times the cation's usual distance to its three nearest anions, and their means are over the cations. The mean bond length averages each kind of bond's median. The formation energy is from the elements' crystals and molecules, whose runs had their own cutoff and k-meshes, with no correction. The electrons' responses are plain r²SCAN's. The spectrum is of independent electrons on a finer mesh, with the empty bands raised by HSE06's shift. Tauc's line is fitted where α is 30,000 to 200,000 per cm, and no gap is given where it ends well below the cells' lowest transitions. The index is at 633 nm, from ε∞ in a finite field, with that spectrum's dispersion.", "check_against_measurements": {"summary": "Against measurements on dense films and bulk glasses of oxides and oxynitrides, this method's mean error, and its root-mean-square error in a change, were: density 1% low and 5% (45 cases); Young's modulus 18% low and 21% (29 cases); index 1% high and 3% (34 cases); dielectric constant κ 3% low and 37% (76 cases); Tauc gap 13% low and 23% (31 cases, and 1 with no value). Over amorphous materials of all sorts, they were 1% high and 2% for 50 bond lengths, and 1% high and 13% for 53 coordination numbers. No formation energy or thermal conductivity was compared.", "properties": {"density": {"bar": "met", "least_change_taken_as_resolved": "12%"}, "Young's modulus": {"bar": "missed, with an error in a change of 21% (23% among films), against a bar of 11% and 64% for predicting no change", "least_change_taken_as_resolved": "26%"}, "refractive index": {"bar": "missed, with an error in a change of 4.1% among films, against a bar of 3.5% and 19% for predicting no change", "least_change_taken_as_resolved": "7%"}, "dielectric constant κ": {"bar": "missed, with an error in a change of 37% (45% among films), against a bar of 15% and 90% for predicting no change", "least_change_taken_as_resolved": "57%"}, "Tauc gap": {"bar": "missed, with an error in a change of 23%, against a bar of 9% and 39% for predicting no change", "least_change_taken_as_resolved": "26%"}, "mean bond length": {"bar": "missed, with an error in a change of 2.7% among films, against a bar of 2% and 22% for predicting no change", "least_change_taken_as_resolved": "4%"}, "mean coordination number": {"bar": "missed, with an error in a change of 13% (15% among films), against a bar of 10% and 69% for predicting no change", "least_change_taken_as_resolved": "17%"}}}, "atoms_in_the_cell": {"Hf": 25, "N": 14, "O": 47, "Si": 7, "Zr": 2}, "density_g_per_cm3": 8.345, "youngs_modulus_gpa": 167.211, "mean_coordination": 5.971, "mean_bond_length_angstrom": 2.07, "formation_energy_ev_per_atom": -3.078, "bulk_modulus_gpa": 138.545, "shear_modulus_gpa": 64.369, "failures": [], "structure_from_the_learned_potential": {"cubic_cell_side_angstrom": 10.499, "positions_angstrom": {"Hf": [[0.738, 10.122, 2.493], [3.254, 6.101, 8.953], [8.088, 5.017, 2.052], [7.386, 10.172, 8.616], [3.064, 5.89, 1.734], [4.026, 10.231, 1.701], [0.76, 5.428, 4.415], [7.989, 1.957, 1.103], [0.65, 7.228, 7.447], [5.327, 3.898, 6.566], [5.093, 3.588, 10.305], [3.752, 0.705, 4.699], [5.502, 3.174, 3.136], [9.856, 1.65, 8.72], [9.838, 2.137, 3.445], [6.023, 9.196, 5.678], [1.619, 8.501, 10.186], [2.597, 3.12, 8.134], [8.97, 7.688, 0.377], [8.821, 7.662, 4.247], [10.07, 9.864, 5.839], [7.348, 10.066, 2.879], [2.556, 2.587, 1.419], [5.595, 7.596, 0.439], [2.338, 8.139, 4.725]], "N": [[8.145, 1.217, 9.727], [9.223, 3.346, 1.906], [0.504, 0.894, 4.861], [2.777, 9.812, 3.431], [4.69, 2.499, 8.08], [0.634, 2.691, 7.122], [2.137, 6.582, 3.384], [1.205, 5.109, 8.376], [2.21, 0.025, 0.72], [1.103, 2.388, 9.959], [9.381, 3.809, 8.711], [9.123, 0.556, 2.281], [2.373, 7.795, 8.448], [9.175, 5.554, 0.157]], "O": [[2.855, 0.891, 8.583], [3.686, 4.781, 7.475], [4.537, 5.752, 0.117], [9.53, 7.826, 6.151], [1.538, 4.336, 1.694], [0.179, 8.622, 1.189], [4.521, 4.425, 4.722], [4.341, 1.766, 0.537], [6.024, 5.87, 6.576], [3.079, 3.921, 9.96], [8.36, 8.357, 2.369], [5.486, 10.222, 4.041], [10.274, 7.789, 9.262], [2.807, 2.166, 5.857], [0.87, 3.432, 4.48], [0.558, 10.399, 9.226], [8.112, 9.645, 4.762], [1.703, 6.468, 5.847], [6.918, 8.387, 7.31], [5.869, 9.389, 1.511], [4.839, 6.785, 2.461], [1.822, 6.379, 0.166], [0.149, 8.754, 3.969], [6.585, 3.615, 1.302], [1.313, 9.013, 6.34], [8.271, 1.94, 4.725], [6.731, 4.826, 3.571], [7.201, 3.162, 6.776], [5.326, 7.103, 8.829], [1.095, 1.667, 2.414], [7.941, 6.261, 8.378], [10.061, 5.163, 6.214], [6.739, 4.268, 9.366], [3.817, 1.775, 3.009], [4.068, 4.032, 1.948], [7.475, 8.672, 9.982], [5.425, 10.416, 8.96], [4.336, 10.471, 6.569], [6.818, 7.547, 4.604], [9.49, 5.9, 3.442], [6.541, 1.43, 2.427], [7.149, 6.57, 1.059], [9.189, 0.166, 7.458], [5.615, 2.194, 5.081], [4.323, 7.947, 5.295], [3.589, 8.339, 0.706], [6.826, 0.48, 6.619]], "Si": [[8.219, 4.923, 9.287], [1.192, 2.228, 5.586], [7.113, 1.882, 5.821], [4.449, 0.801, 8.034], [6.546, 6.853, 7.777], [1.745, 0.808, 9.816], [10.48, 4.265, 7.472]], "Zr": [[5.244, 6.292, 4.317], [0.523, 4.566, 10.368]]}}, "structure_relaxed_by_dft": {"cubic_cell_side_angstrom": 10.483, "positions_angstrom": {"Hf": [[0.759, 10.103, 2.491], [3.26, 6.091, 8.933], [8.06, 5.011, 2.058], [7.374, 10.15, 8.591], [3.068, 5.882, 1.727], [4.056, 10.239, 1.725], [0.758, 5.415, 4.382], [7.965, 1.946, 1.1], [0.622, 7.225, 7.43], [5.308, 3.884, 6.548], [5.085, 3.605, 10.299], [3.707, 0.713, 4.705], [5.484, 3.165, 3.132], [9.845, 1.634, 8.71], [9.837, 2.155, 3.421], [5.982, 9.179, 5.664], [1.632, 8.48, 10.168], [2.583, 3.107, 8.132], [8.964, 7.691, 0.39], [8.797, 7.644, 4.248], [10.038, 9.868, 5.815], [7.328, 10.044, 2.89], [2.561, 2.583, 1.42], [5.594, 7.588, 0.437], [2.313, 8.129, 4.731]], "N": [[8.136, 1.21, 9.704], [9.222, 3.349, 1.868], [0.57, 0.879, 4.826], [2.766, 9.789, 3.427], [4.68, 2.496, 8.068], [0.615, 2.681, 7.102], [2.142, 6.578, 3.378], [1.204, 5.096, 8.356], [2.236, 0.026, 0.732], [1.124, 2.383, 9.942], [9.371, 3.802, 8.712], [9.1, 0.567, 2.275], [2.375, 7.789, 8.414], [9.158, 5.549, 0.163]], "O": [[2.85, 0.886, 8.574], [3.688, 4.766, 7.464], [4.548, 5.741, 0.123], [9.498, 7.829, 6.147], [1.544, 4.338, 1.708], [0.199, 8.609, 1.195], [4.493, 4.403, 4.7], [4.345, 1.779, 0.539], [6.014, 5.856, 6.552], [3.073, 3.936, 9.944], [8.364, 8.357, 2.371], [5.439, 10.205, 4.026], [10.263, 7.764, 9.253], [2.82, 2.202, 5.878], [0.891, 3.427, 4.462], [0.559, 10.367, 9.227], [8.087, 9.626, 4.763], [1.669, 6.459, 5.826], [6.898, 8.372, 7.284], [5.875, 9.36, 1.513], [4.849, 6.765, 2.453], [1.832, 6.367, 0.154], [0.149, 8.741, 3.978], [6.58, 3.614, 1.315], [1.279, 9.006, 6.359], [8.284, 1.904, 4.725], [6.718, 4.805, 3.591], [7.187, 3.157, 6.758], [5.324, 7.078, 8.812], [1.072, 1.668, 2.376], [7.941, 6.252, 8.351], [10.033, 5.147, 6.191], [6.727, 4.272, 9.356], [3.798, 1.763, 3.007], [4.07, 4.026, 1.94], [7.467, 8.66, 9.96], [5.414, 10.39, 8.954], [4.317, 10.455, 6.561], [6.791, 7.55, 4.573], [9.462, 5.891, 3.434], [6.501, 1.411, 2.415], [7.155, 6.572, 1.066], [9.17, 0.176, 7.449], [5.612, 2.178, 5.062], [4.297, 7.937, 5.288], [3.594, 8.316, 0.702], [6.798, 0.472, 6.614]], "Si": [[8.214, 4.924, 9.28], [1.204, 2.227, 5.579], [7.104, 1.868, 5.81], [4.445, 0.801, 8.027], [6.541, 6.837, 7.754], [1.749, 0.798, 9.815], [10.454, 4.257, 7.459]], "Zr": [[5.225, 6.277, 4.313], [0.521, 4.565, 10.362]]}}, "run_times": ["melt and quench on the learned potential PET-MAD-S 1.6 (with VASP's single points, to correct its pressure), 6 runs (95 to 103 atoms): 5,282 to 6,266 s each on 4 vCPUs (AMD EPYC).", "r²SCAN+rVV10 relaxation in VASP, 6 runs (95 to 103 atoms): 425 to 2,180 s each on 16 vCPUs (AMD EPYC, Intel Xeon).", "r²SCAN response to a field in VASP, 4 runs (103 atoms): 987 to 1,870 s each on 16 vCPUs (AMD EPYC, Intel Xeon).", "r²SCAN+rVV10 force constants in VASP, 4 runs (103 atoms): 463 to 560 s each on 16 vCPUs (AMD EPYC, Intel Xeon).", "r²SCAN+rVV10 elastic constants in VASP, 6 runs (95 to 103 atoms): 799 to 1,395 s each on 16 vCPUs (AMD EPYC, Intel Xeon).", "HSE06 levels in VASP, 4 runs (103 atoms): 157 to 205 s each on 16 vCPUs (AMD EPYC, Intel Xeon).", "r²SCAN optical spectrum in VASP, 4 runs (103 atoms): 528 to 925 s each on 16 vCPUs (AMD EPYC, Intel Xeon)."]}